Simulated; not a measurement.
{"formula": "RuIr2Te6", "space_group": "C2/m", "property": "optical response and colour of a metal", "method": {"name": "r²SCAN", "program": "dft", "known_error": "In our tests on 21 metals, its reflectance near 633 nm missed the measured one by 4 percentage points in the median, but by 19 to 28 in copper, TiN and AuAl₂, and in an earlier test by 38 in VN."}, "notes": ["The spectrum is that of independent particles, without local fields or spin–orbit coupling. The free electrons' damping isn't calculated, but taken as 0.1 eV. The transitions between bands are smeared by 0.1 eV, and their lifetimes, which would smooth peaks and dips, are left out.", "A reflectance is a flat surface's at normal incidence, and the colour is that of its mirror reflection in daylight. They and ε are means over polarisations. The film is free-standing and has that mean ε, and the sunlight is AM1.5G. The sphere is far smaller than the wavelength, and a value for a range is a mean over photon energy."], "caution": "Some of these results are doubtful; see the notes after them.", "values": {"unscreened_plasma_energy_of_free_electrons_eV": null, "polarisation_of_plasmon_and_onset": "none, as they are those of the mean ε", "lowest_plasmon_eV": null, "interband_onset_eV": null, "reflectance_percent": {"450 nm": 51, "550 nm": 52, "633 nm": 49, "650 nm": 49}, "permittivity_at_633_nm": {"ε1": 19, "ε2": 19}, "interband_ε2": {"0.5 eV": 12, "0.75 eV": 10, "1 eV": 7.8, "1.25 eV": 17, "1.5 eV": 15, "2 eV": 20, "3 eV": 21, "5 eV": 8.4}, "colour_CIELAB": {"L*": 77, "a*": -1, "b*": 0, "C*": 1}, "sunlight_absorbed_by_an_opaque_piece_percent": 52, "daylight_through_a_10_nm_film_percent": 19, "width_of_hyperbolic_range_eV": 0.0, "absorption_of_a_small_sphere_in_water_um2_per_um3": {"400 to 700 nm": 8.3, "700 to 1350 nm": 2.2}, "mean_interband_ε2_from_800_to_2500_nm": 12}, "structure": {"cell": {"a": 19.938, "b": 4.027, "c": 5.388, "beta": 91}, "sites": [["Ru", "2a", 0, 0, 0], ["Ir", "4i", 0.3409, 0, 0.4878], ["Te", "4i", 0.1191, 0, 0.7898], ["Te", "4i", 0.2157, 0, 0.2636], ["Te", "4i", 0.4573, 0, 0.7185]], "relaxed_in": "r²SCAN", "starting_structure": "a calculated one, made by putting other elements into a structure from the Materials Project or the Crystallography Open Database and relaxing it with the learned potential PET-OMat"}, "ground_state": {"method": "r²SCAN", "program": "dft", "energy_above_hull_meV_per_atom": 16, "magnetic_order": "none"}, "notes_on_the_results": {"notes": ["In this method it is a semimetal, whose few free carriers depend on how the Fermi level is smeared. Their plasma energy comes out about 0.9 eV (1.2 at 16° from a, 0.9 along b and 0.6 at 15° from c), which is too rough to count as a value, and the plasmon gets none either.", "Up to 8 eV, the mean ε₂ of the transitions between bands has a local peak of 23 at 2.3 eV. It is already over 1 at 0.3 eV, the lowest energy that is looked at, so no onset is given.", "At 633 nm, depending on the polarisation, the reflectance runs from 46 to 53%, a contrast of 7 points.", "The absorption of a small sphere of it in water has no strong, clear peak between 0.5 and 5 eV, but rises to 61 μm² per μm³ by 5 eV. The sphere's plasmon needs ε₁ near −3.5 and a small ε₂.", "From 5.33 eV to 6.40 eV, ε₁ is negative for one polarisation and positive for another, and that is the widest of several such stretches. But to count as hyperbolic it has to be larger in size than ε₂ in both, and no such range is 0.05 eV wide. Within that stretch it comes nearest at 5.97 eV, where ε is −1.8 + 7.3i nearly perpendicular to the ab plane and 2.1 + 8.1i along b.", "The remaining notes are on the crystal's structure and ground state.", "The ground state's bands, in r²SCAN, touch or overlap only slightly, and that functional can close a real gap."]}, "run_times": {"this_property": ["r²SCAN single point with independent-particle optics (9 atoms, 336 k-points, 168-point k-mesh for the optics, 150 bands, k·p interpolation between the k-points): 35 s on 16 vCPUs (AMD EPYC)."]}}